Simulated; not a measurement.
{"series": "SiH3N(CH3)2* → N(CH3)2* + SiH3* on tetragonal WSi₂(112)", "what_changes": "the layer that covers the face", "about": "These values are gathered from the members' own records, and the series may have further members that aren't given here. A pair of members is compared in the methods that have both. The methods disagree on it if two put it in opposite orders, each by more than any stated margin, and it's otherwise too close to tell if one is within that margin. Signs are counted likewise. A percentage is null where the mean size is within the margin. Agreement between methods doesn't show that they're right.", "quantities": [{"quantity": "the top above the free molecule, in eV", "methods_and_checks": ["Plane-wave PAW DFT. rev-vdW-DF2 made the structures and vibrations, from starts that learned potentials proposed, and r²SCAN+rVV10, optB88-vdW and RPBE are single points on those structures. optB88-vdW is close kin to rev-vdW-DF2, so their agreement shows little. RPBE has no dispersion, so it binds large fragments too weakly, to the slab and to each other. A star marks what is adsorbed. Energies are electronic, with no zero-point energy unless they say so. PET-MAD ran with D3 dispersion. A covered cell keeps its whole layer, and no barrier to getting through that is counted. Against 15 barriers of small molecules on Ru, Rh, Ir and NiAl, derived from measurements (three are those of functionals that match molecular beams, one of them RPBE), the mean absolute error was 0.41 eV (46% of the mean size) in rev-vdW-DF2, 0.50 (55%) in r²SCAN+rVV10, 0.35 (39%) in optB88-vdW and 0.16 (18%) in RPBE. On average rev-vdW-DF2 put the 7 from the gas 0.56 eV (77%) too low, the 5 splittings on the surface 0.29 eV (31%) too low and the 3 recombinations 0.28 eV (22%) too high. In rev-vdW-DF2, 29 differences between them of over 0.2 eV (0.87 on average) were 58% off, and 86% had the right sign. So rev-vdW-DF2 missed our pass mark (0.2 eV and 25%, with differences under 50% off and 85% right in sign). RPBE met it. Trends between faces are barely tested. No measured case had a halogen, a precursor or a large ligand, or was on Mo or a silicide. That check is of clean faces. Among spectators only two values were checked, water's binding among O on Ru and CO's barrier to burning among O on Rh (with 0.44 of a layer, against the measured 0.5), and the mean absolute error was 0.18 eV (20% of the mean size) in rev-vdW-DF2, 0.33 (37%) in r²SCAN+rVV10, 0.18 (21%) in optB88-vdW and 0.27 (30%) in RPBE. These are too few for a pass."], "members": [{"member": "none", "rev-vdW-DF2": -0.71, "r²SCAN+rVV10": -0.73, "optB88-vdW": -0.69, "RPBE": 0.39}, {"member": "N(CH3)2*, 5 in the cell, or 4.0 a nm²", "note": "On the lowest proposed path DFT couldn't converge this step's saddle, so the barrier is only an estimate, which may be too high or too low. Its own record lists doubts.", "r²SCAN+rVV10": 1.13, "optB88-vdW": 1.32, "RPBE": 3.5}, {"member": "CH3*, 6 in the cell, or 4.8 a nm²", "note": "Its own record lists doubts. ", "r²SCAN+rVV10": 0.75, "optB88-vdW": 0.68, "RPBE": 2.57}, {"member": "Br*, 8 in the cell, or 6.4 a nm²", "note": "Its own record lists doubts. ", "rev-vdW-DF2": 1.35, "r²SCAN+rVV10": 1.31, "optB88-vdW": 1.44, "RPBE": 3.56}, {"member": "Cl*, 10 in the cell, or 8.0 a nm²", "note": "Its own record lists doubts. ", "r²SCAN+rVV10": 1.3, "optB88-vdW": 1.29, "RPBE": 3.53}, {"member": "CO*, 12 in the cell, or 9.6 a nm²", "note": "Its own record lists doubts. ", "r²SCAN+rVV10": 0.83, "optB88-vdW": 0.5, "RPBE": 1.91}, {"member": "O*, 16 in the cell, or 12.9 a nm²", "note": "Its own record lists doubts.", "rev-vdW-DF2": 0.31, "r²SCAN+rVV10": 0.37, "optB88-vdW": 0.14, "RPBE": 1.73}, {"member": "F*, 18 in the cell, or 14.5 a nm²", "note": "Its own record lists doubts. ", "r²SCAN+rVV10": 1.63, "optB88-vdW": 1.79, "RPBE": 3.94}, {"member": "Si*, 18 in the cell, or 14.5 a nm²", "note": "Its own record lists doubts.", "rev-vdW-DF2": -0.66, "r²SCAN+rVV10": -0.72, "optB88-vdW": -0.69, "RPBE": 0.33}, {"member": "W*, 23 in the cell, or 18.5 a nm²", "note": "Its own record lists doubts.", "r²SCAN+rVV10": -3.37, "optB88-vdW": -2.71, "RPBE": -1.69}]}]}